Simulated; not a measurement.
{"material": "amorphous Hf₅₀La₃₉Si₁₁ oxynitride with 47% N", "nominal_atomic_percent": {"Hf": 20.31, "La": 15.84, "N": 27.91, "O": 31.47, "Si": 4.47}, "how_its_cells_were_made": "The learned potential PET-MAD-S 1.6 cooled 6 melts of about 100 atoms (starting temperature 4400 to 4500 K) at 96 to 99 K/ps, with its pressure corrected to DFT's, to 45% of their starting temperature, and then to 300 K in a few ps. VASP, in r²SCAN+rVV10 without spin, then relaxed each glass's atoms and volume at 0 K. Springs kept the hot anions from pairing. So fast a quench leaves more disorder than a real glass has, and the composition may really crystallise or unmix.", "cell": "Number 6 of 6. One cell's values scatter about the glass's.", "atoms_in_the_cell": {"Hf": 20, "La": 16, "N": 28, "O": 32, "Si": 5}, "structure": {"method": "A learned potential's quench, last relaxed in r²SCAN+rVV10 by our DFT code.", "cubic_cell_side_angstrom": 11.519, "positions_angstrom": {"Hf": [[10.22, 8.42, 3.46], [9.71, 6.61, 5.88], [10.95, 7.8, 0.47], [1.66, 0.1, 7.13], [9.39, 7.09, 9.07], [7.11, 5.9, 3.59], [7.59, 8.45, 0.32], [10.48, 3.45, 8.04], [1.25, 2.75, 2.26], [4.36, 8.43, 3.93], [4.22, 3.46, 1.13], [10.4, 4.56, 2.97], [9.77, 1.99, 11.35], [7.1, 8.53, 5.68], [0.33, 10.72, 1.88], [5.13, 6.42, 1.25], [8.8, 10.96, 1.81], [2.31, 8.66, 1.01], [5.62, 6.27, 9.77], [0.82, 8.45, 6.04]], "La": [[4.2, 6.79, 6.77], [2.59, 11.38, 10.49], [1.65, 7.96, 9.31], [8.59, 5.16, 0.34], [7.32, 3.55, 8.83], [1.08, 4.84, 6.11], [3.13, 0.28, 3.74], [4.69, 3.55, 4.71], [0.68, 4.64, 11.05], [3.71, 3.48, 8.74], [5.28, 11.16, 7.35], [1.54, 6.47, 2.99], [10.53, 10.65, 9.74], [6.58, 0.69, 10.81], [9.89, 0.06, 5.37], [7.12, 2.43, 2.67]], "N": [[8.46, 7.23, 4.38], [10.59, 6.32, 2.05], [2.29, 3.26, 0.56], [2.57, 1.43, 8.71], [7.26, 10.59, 5.57], [10.23, 8.96, 5.53], [5.71, 7.94, 11.08], [1.4, 6.92, 0.26], [5.15, 4.72, 2.55], [7.09, 6.78, 1.61], [10.94, 8.19, 7.99], [0.52, 9.58, 11.43], [8.36, 7.9, 7.23], [5.69, 7.11, 4.61], [10.2, 10.57, 3.25], [4.26, 7.64, 8.92], [0.56, 8.67, 2.45], [3.74, 7.68, 2.18], [10.84, 3.32, 1.29], [0.88, 4.22, 3.64], [4.82, 5.01, 11.16], [0.04, 1.57, 7.45], [0.03, 6.82, 4.97], [5.11, 10.51, 9.61], [1.62, 10.23, 8.56], [1.01, 3.81, 8.67], [9.17, 8.5, 10.52], [7.0, 4.15, 4.97]], "O": [[7.77, 3.17, 11.12], [10.43, 0.09, 0.66], [9.89, 3.53, 9.85], [5.3, 8.93, 6.52], [2.47, 10.67, 1.64], [8.9, 2.17, 4.45], [7.38, 0.04, 3.09], [5.33, 1.87, 0.91], [5.61, 1.21, 4.52], [10.5, 6.24, 10.56], [9.75, 4.58, 5.09], [5.46, 5.03, 8.16], [8.36, 1.33, 1.16], [3.31, 2.49, 3.02], [5.13, 10.3, 3.77], [5.65, 2.01, 8.78], [9.5, 10.58, 7.58], [2.69, 8.09, 4.92], [10.14, 5.39, 7.6], [9.2, 8.8, 1.66], [3.3, 4.4, 6.39], [7.69, 5.93, 9.66], [7.23, 10.34, 0.62], [8.36, 4.44, 2.57], [0.98, 10.5, 5.59], [8.74, 2.99, 6.94], [8.82, 0.83, 9.97], [3.27, 9.11, 10.83], [1.84, 6.93, 7.15], [3.4, 0.33, 6.11], [0.95, 0.89, 2.94], [0.25, 1.48, 10.24]], "Si": [[9.7, 9.05, 7.13], [6.38, 11.28, 4.32], [4.73, 8.91, 10.02], [1.01, 2.06, 8.85], [8.5, 3.46, 5.36]]}}, "density": {"method": "The volume that VASP's r²SCAN+rVV10 gave after the learned potential's quench.", "known_error": "It was 4% from the measured density (root mean square) in 45 oxide glasses and dense films.", "g_per_cm3": 7.43}, "thermal_conductivity": {"method": "Calculated by the harmonic theory of Allen and Feldman, in r²SCAN+rVV10 without spin, by our plane-wave PAW DFT code. That relaxed the cell's atoms again at its volume, to 0.003 eV/Å, and found its force constants by perturbation theory, at 500 eV and Γ. They were interpolated to 4×4×4 wavevectors, with the long-ranged forces of the Born charges. A mode's diffusivity sums its couplings to the others by the heat flux, and we gave that sum's delta function a Gaussian's standard deviation of 0.99 meV, which is four spacings of the lower half of the modes. The modes have Bose–Einstein statistics, and the structure is frozen at every temperature. Anharmonicity, the long free paths of sound waves, any electrons' heat and a film's interfaces are left out.", "known_error": "It usually reads low, and it failed its check on films. For about 55 bulk oxide glasses at room temperature, it gave a median 0.8 of the measured value, and 0.65 to 1.1 for eight in ten. About a quarter of those were measured as diffusivities, which we multiplied by our own heat capacities. For 19 oxide and nitride films the median was 0.8 too, but that range was 0.5 to 1.6, and it predicted the changes between one laboratory's films no better than assuming none. In–Zn and In–Ga–Zn oxides read 0.45 to 0.75, and no oxide of Hf or Zr could be checked. Other temperatures are nearly unchecked, and the cold values can be much lower still, as Si₃N₄'s was at 100 K.", "at_300_k_w_per_m_k": 0.642, "along_x_y_and_z_at_300_k_w_per_m_k": [0.65, 0.66, 0.616], "by_temperature_w_per_m_k": {"100 K": 0.357, "150 K": 0.467, "200 K": 0.546, "250 K": 0.602, "300 K": 0.642, "400 K": 0.691, "500 K": 0.718, "600 K": 0.734}}, "dielectric_response": {"method": "Perturbation theory in r²SCAN+rVV10 by our DFT code, on a shifted 2×2×2 mesh, with the ions' part from the harmonic modes at Γ. One soft mode can dominate that part in a cell.", "known_error": "These weren't themselves checked against measurements. In 356 oxide cells both constants were a median 2% above those of a method in VASP, whose static constant erred by about 25% against measured oxides. That one was 1.6 to 1.8 times too high for five of nine films with much La or Zr, and only 0.4 to 0.6 of the four highest measured constants, those of Nb₂O₅, SrTa₂O₆, LaLuO₃ and a bismuth borate.", "electronic_dielectric_constant": 5.2, "static_dielectric_constant": 21.9, "mean_born_charges_e": {"Hf": 4.38, "La": 4.14, "N": -3.06, "O": -2.61, "Si": 3.09}}, "run_times": ["r²SCAN+rVV10 relaxation, perturbation theory with a field and Allen–Feldman sums in our DFT code (101 atoms): 1,093 s on 16 vCPUs (AMD EPYC)."]}